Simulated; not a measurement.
{"formula": "VRu6Si5", "space_group": "Cmmm", "property": "magnetic ground state among collinear orders", "method": {"name": "r²SCAN", "program": "dft", "known_error": "On metals of V to Ni other than oxides and halides in our tests, it told rightly whether a magnet has a net moment or is an antiferromagnet in 82 of 96, made strong magnets' net moments 14% too large on average, and gave moments to 13 of 22 that have no magnetic order. Its competing phases and elements may have used any of our builds. Put on one zero, their energies agreed within 0.13 meV per atom in nine of ten, but about one magnetic run in fifty ended in another state."}, "notes": ["The moments are spins alone, and a site's is that within a sphere whose radius is about 0.4 of its atom's shortest bond.", "Plain r²SCAN's moments in the antiferromagnetic metals that we tested were about right where the measured ones are large, but 1 to 2 μB too high where those are about 2 μB or less. Plain r²SCAN also gives moments, small or large, to many metals that have no magnetic order."], "caution": "Some of these results are doubtful; see the notes after them.", "values": {"magnetic_order": "antiferromagnetic", "kind_of_order_is_decided_in_this_method": true, "net_moment_μB_per_formula_unit": 0.0, "site_moments_μB": {"V": [1.04, -1.04]}, "list_of_orders": [{"order": "the ground state's order (spins opposed in all of the V–V pairs at 4.12 Å, all at 5.85 Å and half at 6.56 Å)", "energy_meV_per_magnetic_atom": -19.4}, {"order": "spins opposed in none of the V–V pairs at 4.12 Å, none at 5.85 Å and all at 6.56 Å", "energy_meV_per_magnetic_atom": -3.2}, {"order": "parallel spins", "energy_meV_per_magnetic_atom": 0}, {"order": "spins opposed in all of the V–V pairs at 4.12 Å, none at 5.85 Å and half at 6.56 Å", "energy_meV_per_magnetic_atom": 13.1}]}, "structure": {"cell": {"a": 4.128, "b": 12.449, "c": 5.848}, "sites": [["V", "2a", 0, 0, 0], ["Ru", "4l", 0, 0.5, 0.2573], ["Ru", "8n", 0, 0.169, 0.253], ["Si", "2d", 0, 0, 0.5], ["Si", "4i", 0, 0.3369, 0], ["Si", "4j", 0, 0.333, 0.5]], "relaxed_in": "r²SCAN", "starting_structure": "a calculated one from the Alexandria database"}, "ground_state": {"method": "r²SCAN", "program": "dft", "energy_above_hull_meV_per_atom": 22}, "notes_on_the_results": {"notes": ["By their coarse meshes of k-points, the list's energies can be several meV off.", "Spins are opposed in all of the V–V pairs at 4.13 Å and in all at 5.85 Å. The spins form alternating (111) layers, 3.3 Å apart.", "This is the lowest state found from seven collinear starts. The list's distances and energies, per V, are from rougher runs with fewer k-points, on the structure relaxed from parallel spins. With the two compared states relaxed and with the full k-points, this state lies 20 meV per V below parallel spins. The list leaves out further states, from +15.3 up.", "In its magnetic order, a distortion shifts atoms by up to 0.01 Å, which is averaged out in the structure that is given."]}}